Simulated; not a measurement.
{"series": "Ions by the loss of X from Si(CH2Ph)X3, in the gas", "what_changes": "the ligand X", "about": "These values are gathered from the members' own records, and the series may have further members that aren't given here. A pair of members is compared in the methods that have both. The methods disagree on it if two put it in opposite orders, each by more than any stated margin, and it's otherwise too close to tell if one is within that margin. Signs are counted likewise. A percentage is null where the mean size is within the margin. Agreement between methods doesn't show that they're right.", "quantities": [{"quantity": "the threshold at 0 K of dissociative attachment, with the electron on what is lost, in eV", "methods_and_checks": ["A threshold is the least energy that an electron has to bring for the parts at rest, with no barrier or resonance calculated, and a negative one means that the step gives out energy. Single points in PySCF, in a triple-zeta basis with diffuse functions (quadruple zeta for CCSD(T)), on ωB97X-D3(BJ) structures, with a shared spin–orbit shift and, unless the value is vertical, zero-point energy. A member may never have been made. Each ion has the lowest form that any start reached. Other isomers weren't searched for, and may lie lower. Thresholds of attachment aren't checked against measurements."], "members": [{"member": "e⁻ + SiH3(CH2Ph) → SiH2(CH2Ph) + H⁻ (X = H)", "ωB97M-V": 3.18, "PBE0-D3(BJ)": 3.12, "r²SCAN-D4": 3.03, "B2GP-PLYP-D3(BJ)": 3.32, "CCSD(T)": 3.2}, {"member": "e⁻ + SiMe3(CH2Ph) → SiMe2(CH2Ph) + CH3⁻ (X = Me)", "ωB97M-V": 3.97, "PBE0-D3(BJ)": 3.85, "r²SCAN-D4": 3.73, "B2GP-PLYP-D3(BJ)": 3.89}, {"member": "e⁻ + Si(CH2Ph)F3 → Si(CH2Ph)F2 + F⁻ (X = F)", "ωB97M-V": 3.7, "PBE0-D3(BJ)": 3.51, "r²SCAN-D4": 3.55, "B2GP-PLYP-D3(BJ)": 3.59}, {"member": "e⁻ + Si(CH2Ph)Cl3 → Si(CH2Ph)Cl2 + Cl⁻ (X = Cl)", "ωB97M-V": 1.28, "PBE0-D3(BJ)": 1.14, "r²SCAN-D4": 1.08, "B2GP-PLYP-D3(BJ)": 1.21}, {"member": "e⁻ + Si(CH2Ph)(OMe)3 → Si(CH2Ph)(OMe)2 + OCH3⁻ (X = OMe, methoxo)", "ωB97M-V": 3.81, "PBE0-D3(BJ)": 3.55, "r²SCAN-D4": 3.49, "B2GP-PLYP-D3(BJ)": 3.72}], "agreement": {"margin": 0.05, "all methods": {"on_each_member's_sign": {"agree": 5, "disagree": 0}, "on_each_pair's_order": {"agree": 9, "disagree": 1}}, "PBE0-D3(BJ) against ωB97M-V": {"on_each_member's_sign": {"agree": 5, "disagree": 0}, "on_each_pair's_order": {"agree": 9, "disagree": 0, "too_close_to_tell": 1}, "mean_difference": -0.154, "mean_absolute_difference_as_percent_of_the_mean_size": 4.8, "mean_absolute_difference_in_changes_between_members_as_percent_of_their_mean_size": 7.8}, "r²SCAN-D4 against ωB97M-V": {"on_each_member's_sign": {"agree": 5, "disagree": 0}, "on_each_pair's_order": {"agree": 9, "disagree": 1}, "mean_difference": -0.212, "mean_absolute_difference_as_percent_of_the_mean_size": 6.6, "mean_absolute_difference_in_changes_between_members_as_percent_of_their_mean_size": 7.2}, "B2GP-PLYP-D3(BJ) against ωB97M-V": {"on_each_member's_sign": {"agree": 5, "disagree": 0}, "on_each_pair's_order": {"agree": 10, "disagree": 0}, "mean_difference": -0.042, "mean_absolute_difference_as_percent_of_the_mean_size": 3.1, "mean_absolute_difference_in_changes_between_members_as_percent_of_their_mean_size": 8.7}}}, {"quantity": "the threshold at 0 K of dissociative ionisation, in eV", "methods_and_checks": ["A threshold is the least energy that an electron has to bring for the parts at rest, with no barrier or resonance calculated, and a negative one means that the step gives out energy. Single points in PySCF, in a triple-zeta basis with diffuse functions (quadruple zeta for CCSD(T)), on ωB97X-D3(BJ) structures, with a shared spin–orbit shift and, unless the value is vertical, zero-point energy. A member may never have been made. Each ion has the lowest form that any start reached. Other isomers weren't searched for, and may lie lower. The check that follows covers only the members that are marked as within it. On 16 measured thresholds of dissociative ionisation (of halomethanes, three hydrides and three carbonyls), ωB97M-V is off by a mean of 0.25 eV (2.1%), which passes the limit of 3% that was set beforehand, as do its trends."], "members": [{"member": "e⁻ + SiH3(CH2Ph) → SiH2(CH2Ph)⁺ (rearranged) + H + 2 e⁻ (X = H)", "note": "SiH2(CH2Ph)⁺ has 2 new Si–C contacts at a bonding distance (2.13 Å). So this value isn't comparable with an intact ion's.", "ωB97M-V": 10.2, "PBE0-D3(BJ)": 10.08, "r²SCAN-D4": 10.16, "B2GP-PLYP-D3(BJ)": 10.21, "CCSD(T)": 10.34}, {"member": "e⁻ + SiMe3(CH2Ph) → SiMe2(CH2Ph)⁺ (rearranged) + CH3 + 2 e⁻ (X = Me)", "note": "SiMe2(CH2Ph)⁺ has 1 new Si–C contact at a bonding distance (2.14 Å). So this value isn't comparable with an intact ion's.", "ωB97M-V": 9.67, "PBE0-D3(BJ)": 9.59, "r²SCAN-D4": 9.47, "B2GP-PLYP-D3(BJ)": 9.62}, {"member": "e⁻ + Si(CH2Ph)F3 → Si(CH2Ph)F2⁺ (rearranged) + F + 2 e⁻ (X = F)", "note": "Si(CH2Ph)F2⁺ has 1 new Si–C contact at a bonding distance (2.01 Å). So this value isn't comparable with an intact ion's.", "ωB97M-V": 13.69, "PBE0-D3(BJ)": 13.51, "r²SCAN-D4": 13.66, "B2GP-PLYP-D3(BJ)": 13.76}, {"member": "e⁻ + Si(CH2Ph)Cl3 → Si(CH2Ph)Cl2⁺ (rearranged) + Cl + 2 e⁻ (X = Cl)", "note": "Si(CH2Ph)Cl2⁺ has 1 new Si–C contact at a bonding distance (2.08 Å). So this value isn't comparable with an intact ion's.", "ωB97M-V": 11.49, "PBE0-D3(BJ)": 11.41, "r²SCAN-D4": 11.45, "B2GP-PLYP-D3(BJ)": 11.48}, {"member": "e⁻ + Si(CH2Ph)(OMe)3 → Si(CH2Ph)(OMe)2⁺ + OCH3 + 2 e⁻ (X = OMe, methoxo)", "ωB97M-V": 10.95, "PBE0-D3(BJ)": 10.8, "r²SCAN-D4": 10.81, "B2GP-PLYP-D3(BJ)": 10.96}], "agreement": {"margin": 0.05, "all methods": {"on_each_member's_sign": {"agree": 5, "disagree": 0}, "on_each_pair's_order": {"agree": 10, "disagree": 0}}, "PBE0-D3(BJ) against ωB97M-V": {"on_each_member's_sign": {"agree": 5, "disagree": 0}, "on_each_pair's_order": {"agree": 10, "disagree": 0}, "mean_difference": -0.122, "mean_absolute_difference_as_percent_of_the_mean_size": 1.1, "mean_absolute_difference_in_changes_between_members_as_percent_of_their_mean_size": 2.9}, "r²SCAN-D4 against ωB97M-V": {"on_each_member's_sign": {"agree": 5, "disagree": 0}, "on_each_pair's_order": {"agree": 10, "disagree": 0}, "mean_difference": -0.09, "mean_absolute_difference_as_percent_of_the_mean_size": 0.8, "mean_absolute_difference_in_changes_between_members_as_percent_of_their_mean_size": 4.7}, "B2GP-PLYP-D3(BJ) against ωB97M-V": {"on_each_member's_sign": {"agree": 5, "disagree": 0}, "on_each_pair's_order": {"agree": 10, "disagree": 0}, "mean_difference": 0.006, "mean_absolute_difference_as_percent_of_the_mean_size": 0.3, "mean_absolute_difference_in_changes_between_members_as_percent_of_their_mean_size": 2.8}}}, {"quantity": "the threshold at 0 K of dissociative attachment, with the electron on what remains, in eV", "methods_and_checks": ["A threshold is the least energy that an electron has to bring for the parts at rest, with no barrier or resonance calculated, and a negative one means that the step gives out energy. Single points in PySCF, in a triple-zeta basis with diffuse functions (quadruple zeta for CCSD(T)), on ωB97X-D3(BJ) structures, with a shared spin–orbit shift and, unless the value is vertical, zero-point energy. A member may never have been made. Each ion has the lowest form that any start reached. Other isomers weren't searched for, and may lie lower. Thresholds of attachment aren't checked against measurements."], "members": [{"member": "e⁻ + SiH3(CH2Ph) → SiH2(CH2Ph)⁻ + H (X = H)", "ωB97M-V": 2.41, "PBE0-D3(BJ)": 2.31, "r²SCAN-D4": 2.32, "B2GP-PLYP-D3(BJ)": 2.46, "CCSD(T)": 2.42}, {"member": "e⁻ + SiMe3(CH2Ph) → SiMe2(CH2Ph)⁻ + CH3 (X = Me)", "ωB97M-V": 2.82, "PBE0-D3(BJ)": 2.75, "r²SCAN-D4": 2.57, "B2GP-PLYP-D3(BJ)": 2.77}, {"member": "e⁻ + Si(CH2Ph)F3 → Si(CH2Ph)F2⁻ + F (X = F)", "ωB97M-V": 4.99, "PBE0-D3(BJ)": 4.91, "r²SCAN-D4": 5.07, "B2GP-PLYP-D3(BJ)": 5.09}, {"member": "e⁻ + Si(CH2Ph)Cl3 → Si(CH2Ph)Cl2⁻ + Cl (X = Cl)", "ωB97M-V": 2.34, "PBE0-D3(BJ)": 2.37, "r²SCAN-D4": 2.42, "B2GP-PLYP-D3(BJ)": 2.36}, {"member": "e⁻ + Si(CH2Ph)(OMe)3 → Si(CH2Ph)(OMe)2⁻ + OCH3 (X = OMe, methoxo)", "ωB97M-V": 3.74, "PBE0-D3(BJ)": 3.6, "r²SCAN-D4": 3.58, "B2GP-PLYP-D3(BJ)": 3.89}], "agreement": {"margin": 0.05, "all methods": {"on_each_member's_sign": {"agree": 5, "disagree": 0}, "on_each_pair's_order": {"agree": 9, "disagree": 1}}, "PBE0-D3(BJ) against ωB97M-V": {"on_each_member's_sign": {"agree": 5, "disagree": 0}, "on_each_pair's_order": {"agree": 9, "disagree": 1}, "mean_difference": -0.072, "mean_absolute_difference_as_percent_of_the_mean_size": 2.6, "mean_absolute_difference_in_changes_between_members_as_percent_of_their_mean_size": 5.6}, "r²SCAN-D4 against ωB97M-V": {"on_each_member's_sign": {"agree": 5, "disagree": 0}, "on_each_pair's_order": {"agree": 9, "disagree": 1}, "mean_difference": -0.068, "mean_absolute_difference_as_percent_of_the_mean_size": 4.0, "mean_absolute_difference_in_changes_between_members_as_percent_of_their_mean_size": 13.6}, "B2GP-PLYP-D3(BJ) against ωB97M-V": {"on_each_member's_sign": {"agree": 5, "disagree": 0}, "on_each_pair's_order": {"agree": 10, "disagree": 0}, "mean_difference": 0.054, "mean_absolute_difference_as_percent_of_the_mean_size": 2.3, "mean_absolute_difference_in_changes_between_members_as_percent_of_their_mean_size": 7.2}}}]}